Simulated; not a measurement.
{"formula": "Hf4Fe3Al16", "space_group": "P4/mmm", "property": "Bader charges", "method": {"name": "r²SCAN, with Bader's analysis of the density", "program": "our DFT code", "known_error": "In our tests on over 100 crystals, our DFT code's and VASP's mean charges of an element differed by 0.01 e in the median, and by about 0.3 e at most, in perchlorates, where our DFT code's match a calculation with all the electrons."}, "notes": ["Sites are numbered by element in the order of the structure's list, and are given only where an element's atoms differ by 0.05 e or more.", "A Bader charge is not an oxidation state: in a salt it's usually smaller, and in an alloy it also counts how the atoms share the space.", "Our own script averages the atoms' charges, and gives any maximum of the density on a bond between two like atoms of a non-metal or metalloid to those atoms.", "Electrons between the atoms, as in an electride, count as an atom's unless the density has a maximum there.", "The values leave out spin–orbit coupling.", "The remaining notes are on the crystal's structure and ground state.", "r²SCAN puts the magnetic metals Cr, Fe and Co too low in energy beside many of their compounds, so one that has been made can seem unstable, most of all where that element is among its competing phases.", "r²SCAN can give a metal moments that are too large, or that the real one lacks, and can choose the wrong order."], "caution": "The crystal's structure or ground state is in some doubt; see the notes after the results.", "structure": {"cell": {"a": 5.831, "c": 10.797}, "sites": [["Hf", "4i", 0, 0.5, 0.1935], ["Fe", "1a", 0, 0, 0], ["Fe", "2e", 0, 0.5, 0.5], ["Al", "2g", 0, 0, 0.2125], ["Al", "2h", 0.5, 0.5, 0.1931], ["Al", "4j", 0.2764, 0.2764, 0], ["Al", "8r", 0.2515, 0.2515, 0.3824]], "relaxed_in": "r²SCAN", "starting_structure": "a calculated one from the Alexandria database"}, "values": {"mean_charges_e": {"Hf": 1.08, "Fe": -3.95, "Al": 0.47}, "charges_of_unlike_sites_e": {"Fe1": -3.59, "Fe2": -4.13, "Al1": -0.05, "Al2": -0.33, "Al3": 0.18, "Al4": 0.94}, "mean_basin_volumes_Å3": {"Hf": 16.2, "Fe": 29.2, "Al": 13.4}}, "ground_state": {"method": "r²SCAN", "program": "our DFT code", "energy_above_hull_meV_per_atom": 93, "magnetic_order": "antiferromagnetic", "kind_of_order_is_decided_in_this_method": false}, "notes_on_the_results": {"notes": ["The remaining notes are on the crystal's structure and ground state.", "The magnetic order is undecided, since the lowest states are too close to rank with confidence."]}, "run_times": {"this_property": ["Our DFT code, r²SCAN single point with Bader charges (46 atoms, 144 k-points, spin-polarised): 2.5 min on 16 vCPUs (AMD EPYC)."]}}